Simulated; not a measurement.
{"subject": "A step of wet etching: the Si–O bond of Si(OH)₃–OSi(NH₂)₃, attacked in water by H₃O⁺ (hydrolysis), with 3 further water molecules", "context": "The cluster is a free molecule that stands for one site of silicon oxynitride, with no lattice to hold it. The etchant is met in acid baths. Clusters and etchants are crossed systematically, so this needn't be a workable etch, and one step's rate isn't a film's etch rate.", "cluster_smiles": "N[Si](N)(N)[O:2][Si:1](O)(O)O", "etchant_smiles": "[OH3+:3]", "numbered_atoms": "1 is the centre, 2 leaves it, and 3 or an atom like it attacks. Protons on N, O, S and halogens are free to move, so the names are of the starting forms.", "total_charge": 1, "method": {"search": "A learned potential (OrbMol-v2), with a correction for the solvent that we fitted to DFT, searched at random for the complexes, intermediates and saddles, with protons passing directly or by way of the other molecules. It kept only paths on which the named etchant breaks the named bond, though a water may bind the centre too, and which leave the cluster's other bonds whole. So an attack by another of the molecules, on another bond or on a capping group may be faster. Most of that search ran on a quicker network that we taught to copy the potential, which then refined the lowest. All structures are closed shells, so no path by way of radicals, or of the solid's own electrons and holes, was searched.", "structures_and_vibrations": "B3LYP-D4 in PySCF, in a C-PCM continuum of water with SMD's radii (but at least 2 Å for metals), then converged the lowest candidates, followed each saddle downhill to both its ends by relaxations in short steps, and gave the vibrations, by differences of its forces. Its basis is def2-SVP on H to F, and def2-TZVP on heavier atoms without the main groups' f functions, with diffuse functions on N, chalcogens and halogens. Every structure, vibration and energy here is from DFT or beyond. ", "energies": "Final energies are single points by PySCF, in the def2-TZVPD basis with density fitting, in SMD's continuum of water at 25 °C, with SMD18's radii for Br and I and at least 2 Å for each metal. Elements past Kr have def2's scalar-relativistic core potentials, and there is no other relativity, no spin–orbit coupling and no counterpoise correction. The second continuum is C-PCM, with 1.2 times the van der Waals radii (1.32 Å for H, and at least 2.4 Å for metals) and no surface tensions. The values in a vacuum are on the same structures. There most ions with two or more negative charges don't bind their last electrons, which only the basis holds in. CCSD(T) is a composite estimate of its basis limit in a vacuum, with ωB97M-V's solvation energy added: Hartree–Fock in quadruple zeta, MP2's correlation extrapolated from triple and quadruple zeta (both by PySCF), and Psi4's DLPNO-CCSD(T) less its local MP2 in triple zeta, with its normal cut-offs, but for a tight one on pairs and looser ones on triples. The bases are jun-cc-pV(n+d)Z for H, B to F and Al to Cl, cc-pwCVnZ for the d block, and aug-cc-pwCVnZ less its highest diffuse shell for the heavier p block, with core potentials from Cu on. The d block's outer cores and the heavier p block's d shells are correlated, and other cores are frozen. On 14 small reactions of ours, the local approximation was 0.014 eV (0.6% of their mean size) from canonical CCSD(T) on average, and at most 0.04 eV (3%), and bound every complex a little too weakly.", "charges_and_bond_orders": "Charges, Wiberg's bond orders (both in intrinsic atomic orbitals) and frontier levels are ωB97M-V's in SMD. Atoms are numbered by their lines in that point's own structure, and angles are in degrees.", "free_energies": "A free energy adds to each method's energy the zero-point and thermal terms of a rigid rotor and harmonic oscillator, with Grimme's free-rotor entropy for soft modes, at 1 mol/L. Each state is the lowest arrangement that was found for it, with no symmetry number or entropy of conformers, so values are for one bond. Changes of conformer and of hydrogen bonds, the moves of protons away from an intermediate's centre or within the reactants' and products' complexes, and a metal's uptake of water are all taken to be fast.", "barriers_and_rates": "The barrier is the largest rise in free energy along the path, from the separate reactants, their complex, or any intermediate that is reached before that rise's top. B3LYP-D4, with estimated thermal terms, judges which minima off the path are so reached. But where such a minimum seemed deep enough to raise the barrier, and its way in lay within about 30 kJ/mol of that top, ωB97M-V at 25 °C settles it for all methods. Every method's barrier is along the path that is lowest by ωB97M-V, which needn't be its own lowest. Rates are Eyring's, with no tunnelling or recrossing. The continuum is that of pure water at 25 °C at every temperature, which is a rough stand-in for a hot or concentrated bath, and its own entropy is counted in the energy. Bringing molecules together costs a gas's entropy here, so a barrier from the separate reactants probably grows too fast with temperature, by roughly 15 kJ/mol in 100 K, and these rates give no reliable activation energy."}, "known_errors": "These calculations missed their check against measurements, in every method. On 31 measured rates of molecules in water, ωB97M-V's barriers are 13 kJ/mol (17%) off on average, which is over a hundredfold in rate. It orders 49 of 53 clearly different pairs of molecules' rates rightly, but its differences are about as far off as the measured ones are large. Against 19 etch rates of Si, Ge and their compounds, each taken as one site's barrier, it's 27 kJ/mol (30%) off, and orders only 16 of 21 clear pairs rightly, so it doesn't predict selectivities. Its 22 activation energies are 30 kJ/mol (51%) too low on average. No molecule tested an oxidation, fluoride's attack on Si, or any bond of Si or Ge but Si–O, and nothing tested HfO₂, ZrO₂, a low-k film or any III–V compound but AlN. For Si–O bonds, ωB97M-V's barriers are 13 kJ/mol (19%) too high on average for four methylsiloxanes with H₃O⁺ and OH⁻, but 30 (30%) too low against six etch rates of silica. Water's own path also runs in such a bath, so a barrier above water's doesn't mean that this etchant slows the step. In our own tests, three new searches in place of the one, with an earlier and less thorough way of following them up, moved 102 barriers by 4 kJ/mol (6%) on average, 13 of them by over 10, and by at most 26. Converging and vibrating the structures again in a triple-zeta basis on every atom moved 21 smaller cases' barriers by 1.2 kJ/mol (1.4%) on average, and by at most 4. The forces leave out the grid's response. Adding it, on a finer grid, moved 34 structures' free energies by 0.3 kJ/mol on average (0.4% of a typical barrier), and by at most 3.", "separate_reactants": {"about": "The zero of every level is the cluster alone at 1 mol/L, and the etchant together with its waters at 1 mol/L, each in the continuum.", "cluster": {"centre": "Si6", "centre's_charge": 1.95, "centre's_neighbours": [{"atoms": "Si6–O5", "group": "O(Si), which leaves", "length_ang": 1.632, "bond_order": 0.72, "charge": -1.03, "hydrogen_bonds_accepted": 0}, {"atoms": "Si6–O7", "group": "OH", "length_ang": 1.635, "bond_order": 0.75, "charge": -0.92, "hydrogen_bonds_accepted": 0, "angle_from_the_leaving_atom": 113}, {"atoms": "Si6–O8", "group": "OH", "length_ang": 1.639, "bond_order": 0.76, "charge": -0.94, "hydrogen_bonds_accepted": 0, "angle_from_the_leaving_atom": 107}, {"atoms": "Si6–O9", "group": "OH", "length_ang": 1.636, "bond_order": 0.75, "charge": -0.92, "hydrogen_bonds_accepted": 0, "angle_from_the_leaving_atom": 111}], "highest_filled_eV": -9.578, "lowest_empty_eV": 0.594}, "etchant_with_its_waters": {"molecules": "H₃O⁺ + 3 H₂O", "highest_filled_eV": -12.24, "imaginary_modes_counted_as_real_per_cm": ["30i"]}}, "mechanism": "associative: the centre takes a new group, and the bond breaks afterwards", "lowest_path_found": [{"point": "the reactants' complex", "molecules": "Si₂H₁₀N₃O₄⁺ + 4 H₂O", "free_energy_at_25_C_kJ_per_mol": {"ωB97M-V": -21.9, "PBE0-D3(BJ)": -30.5, "r²SCAN-D4": -28.8, "LC-ωPBE-D3(BJ)": -22.5, "ωB97M-V in C-PCM": -31.5}, "energy_without_thermal_terms_by_ωB97M-V_kJ_per_mol": -99.2, "centre": "Si6", "centre's_charge": 1.95, "centre's_neighbours": [{"atoms": "Si6–O5", "group": "O(Si), which leaves", "length_ang": 1.635, "bond_order": 0.68, "charge": -1.01, "hydrogen_bonds_accepted": 0}, {"atoms": "Si6–O7", "group": "OH", "length_ang": 1.629, "bond_order": 0.75, "charge": -0.92, "hydrogen_bonds_accepted": 1, "angle_from_the_leaving_atom": 110}, {"atoms": "Si6–O8", "group": "OH", "length_ang": 1.626, "bond_order": 0.78, "charge": -0.94, "hydrogen_bonds_accepted": 0, "angle_from_the_leaving_atom": 109}, {"atoms": "Si6–O9", "group": "OH", "length_ang": 1.633, "bond_order": 0.76, "charge": -0.91, "hydrogen_bonds_accepted": 0, "angle_from_the_leaving_atom": 110}]}, {"point": "saddle 1", "what": "Between the two ends of its descents, Si6–O12 forms, H26 moves from O11 to O10 and H28 moves from O12 to O11.", "unstable_mode_per_cm": "543i", "that_mode_mostly_changes": ["O10–H26", "O11–H26"], "free_energy_at_25_C_kJ_per_mol": {"ωB97M-V": 51.4, "PBE0-D3(BJ)": 41.6, "r²SCAN-D4": 35.4, "LC-ωPBE-D3(BJ)": 47.2, "ωB97M-V in C-PCM": 47.4}, "energy_without_thermal_terms_by_ωB97M-V_kJ_per_mol": -30.1, "centre": "Si6", "centre's_charge": 1.87, "centre's_neighbours": [{"atoms": "Si6–O5", "group": "O(Si), which leaves", "length_ang": 1.691, "bond_order": 0.61, "charge": -1.01, "hydrogen_bonds_accepted": 0}, {"atoms": "Si6–O7", "group": "OH", "length_ang": 1.75, "bond_order": 0.57, "charge": -0.93, "hydrogen_bonds_accepted": 1, "angle_from_the_leaving_atom": 90}, {"atoms": "Si6–O8", "group": "OH", "length_ang": 1.699, "bond_order": 0.65, "charge": -0.89, "hydrogen_bonds_accepted": 1, "angle_from_the_leaving_atom": 119}, {"atoms": "Si6–O9", "group": "OH", "length_ang": 1.682, "bond_order": 0.71, "charge": -0.92, "hydrogen_bonds_accepted": 0, "angle_from_the_leaving_atom": 120}, {"atoms": "Si6–O12", "group": "OH", "length_ang": 1.814, "bond_order": 0.51, "charge": -0.87, "hydrogen_bonds_accepted": 1, "angle_from_the_leaving_atom": 89}], "other_changing_bonds": [{"atoms": "O10–H26", "length_ang": 1.243, "bond_order": 0.39}, {"atoms": "O11–H26", "length_ang": 1.177, "bond_order": 0.45}, {"atoms": "O11–H28", "length_ang": 1.05, "bond_order": 0.61}, {"atoms": "O12–H28", "length_ang": 1.471, "bond_order": 0.23}]}, {"point": "intermediate 1", "what": "an adduct", "molecules": "Si₂H₁₂N₃O₅⁺ + 3 H₂O", "free_energy_at_25_C_kJ_per_mol": {"ωB97M-V": 30.1, "PBE0-D3(BJ)": 29.4, "r²SCAN-D4": 25.7, "LC-ωPBE-D3(BJ)": 29.2, "ωB97M-V in C-PCM": 18.7}, "energy_without_thermal_terms_by_ωB97M-V_kJ_per_mol": -54.4, "centre": "Si6", "centre's_charge": 1.87, "centre's_neighbours": [{"atoms": "Si6–O5", "group": "O(Si), which leaves", "length_ang": 1.764, "bond_order": 0.5, "charge": -1.0, "hydrogen_bonds_accepted": 0}, {"atoms": "Si6–O7", "group": "OH", "length_ang": 1.694, "bond_order": 0.66, "charge": -0.89, "hydrogen_bonds_accepted": 1, "angle_from_the_leaving_atom": 87}, {"atoms": "Si6–O8", "group": "OH", "length_ang": 1.7, "bond_order": 0.66, "charge": -0.88, "hydrogen_bonds_accepted": 1, "angle_from_the_leaving_atom": 87}, {"atoms": "Si6–O9", "group": "OH", "length_ang": 1.698, "bond_order": 0.65, "charge": -0.88, "hydrogen_bonds_accepted": 1, "angle_from_the_leaving_atom": 89}, {"atoms": "Si6–O12", "group": "OH", "length_ang": 1.756, "bond_order": 0.6, "charge": -0.96, "hydrogen_bonds_accepted": 0, "angle_from_the_leaving_atom": 176}]}, {"point": "saddle 2", "what": "Between the two ends of its descents, Si6–O5 breaks.", "unstable_mode_per_cm": "111i", "that_mode_mostly_changes": ["O5–Si6"], "free_energy_at_25_C_kJ_per_mol": {"ωB97M-V": 70.5, "PBE0-D3(BJ)": 73.4, "r²SCAN-D4": 67.9, "LC-ωPBE-D3(BJ)": 75.8, "ωB97M-V in C-PCM": 72.5}, "energy_without_thermal_terms_by_ωB97M-V_kJ_per_mol": -5.4, "centre": "Si6", "centre's_charge": 1.93, "centre's_neighbours": [{"atoms": "Si6–O5", "group": "O(Si), which leaves", "length_ang": 2.606, "bond_order": 0.12, "charge": -1.09, "hydrogen_bonds_accepted": 0}, {"atoms": "Si6–O7", "group": "OH", "length_ang": 1.648, "bond_order": 0.72, "charge": -0.88, "hydrogen_bonds_accepted": 1, "angle_from_the_leaving_atom": 74}, {"atoms": "Si6–O8", "group": "OH", "length_ang": 1.646, "bond_order": 0.73, "charge": -0.87, "hydrogen_bonds_accepted": 1, "angle_from_the_leaving_atom": 74}, {"atoms": "Si6–O9", "group": "OH", "length_ang": 1.65, "bond_order": 0.71, "charge": -0.87, "hydrogen_bonds_accepted": 1, "angle_from_the_leaving_atom": 80}, {"atoms": "Si6–O12", "group": "OH", "length_ang": 1.662, "bond_order": 0.72, "charge": -0.93, "hydrogen_bonds_accepted": 0, "angle_from_the_leaving_atom": 172}]}, {"point": "the products' complex", "molecules": "SiH₈N₃O⁺ + SiH₄O₄ + 3 H₂O", "free_energy_at_25_C_kJ_per_mol": {"ωB97M-V": -1.6, "PBE0-D3(BJ)": -9.8, "r²SCAN-D4": -10.1, "LC-ωPBE-D3(BJ)": -1.9, "ωB97M-V in C-PCM": -6.2}, "energy_without_thermal_terms_by_ωB97M-V_kJ_per_mol": -80.2, "centre": "Si6", "centre's_charge": 1.94, "centre's_neighbours": [{"atoms": "Si6–O5", "group": "OH(Si), which leaves", "length_ang": 3.566, "bond_order": 0, "charge": -0.89, "hydrogen_bonds_accepted": 1}, {"atoms": "Si6–O7", "group": "OH", "length_ang": 1.632, "bond_order": 0.76, "charge": -0.91, "hydrogen_bonds_accepted": 0}, {"atoms": "Si6–O8", "group": "OH", "length_ang": 1.624, "bond_order": 0.78, "charge": -0.94, "hydrogen_bonds_accepted": 0}, {"atoms": "Si6–O9", "group": "OH", "length_ang": 1.645, "bond_order": 0.72, "charge": -0.91, "hydrogen_bonds_accepted": 1}, {"atoms": "Si6–O11", "group": "OH", "length_ang": 1.642, "bond_order": 0.72, "charge": -0.91, "hydrogen_bonds_accepted": 1}]}], "barrier": {"at_25_C_kJ_per_mol": {"ωB97M-V": 92.4, "PBE0-D3(BJ)": 103.9, "r²SCAN-D4": 96.7, "LC-ωPBE-D3(BJ)": 98.3, "ωB97M-V in C-PCM": 104.1}, "range_over_the_methods_kJ_per_mol": 11.7, "that_range_as_percent_of_ωB97M-V's_barrier": 13, "by_ωB97M-V_it_runs": "from the reactants' complex to saddle 2", "its_parts_by_ωB97M-V_kJ_per_mol": {"energy_in_a_vacuum": 135.4, "the_continuum": -41.6, "zero_point_energy": 0.4, "thermal_enthalpy": 1.1, "minus_T_times_entropy": -2.9}, "the_same_rise_by_the_structures'_B3LYP-D4_kJ_per_mol": 107.3}, "rates": [{"celsius": 25, "barrier_by_ωB97M-V_kJ_per_mol": 92.4, "log10_of_the_rate_per_second_with_1_mol_per_L_of_etchant": {"ωB97M-V": -3.4, "PBE0-D3(BJ)": -5.4, "r²SCAN-D4": -4.1, "LC-ωPBE-D3(BJ)": -4.4, "ωB97M-V in C-PCM": -5.4}, "log10_of_the_dilute_rate_constant_from_the_separate_reactants_by_ωB97M-V_L_per_mol_s": 0.4}, {"celsius": 80, "barrier_by_ωB97M-V_kJ_per_mol": 91.8, "log10_of_the_rate_per_second_with_1_mol_per_L_of_etchant": {"ωB97M-V": -0.7, "PBE0-D3(BJ)": -2.4, "r²SCAN-D4": -1.3, "LC-ωPBE-D3(BJ)": -1.6, "ωB97M-V in C-PCM": -2.4}}, {"celsius": 160, "barrier_by_ωB97M-V_kJ_per_mol": 96.1, "log10_of_the_rate_per_second_with_1_mol_per_L_of_etchant": {"ωB97M-V": 1.4, "PBE0-D3(BJ)": 0.6, "r²SCAN-D4": 1.5, "LC-ωPBE-D3(BJ)": 0.7, "ωB97M-V in C-PCM": 0.6}}], "net_reaction": {"about": "That bond's reaction with the neutral reagent, between separate molecules in the continuum with no explicit water, each at 1 mol/L but for water, which is pure. Against eight measured equilibria, ωB97M-V's net reactions are 28 kJ/mol (109%) too favourable for the four in which HF replaces a borate's OH, and 6 (47%) off on average for the rest.", "smiles": "N[Si](N)(N)O[Si](O)(O)O + O >> N[Si](N)(N)O + O[Si](O)(O)O", "free_energy_at_25_C_kJ_per_mol": {"ωB97M-V": 6.0, "PBE0-D3(BJ)": 9.6, "r²SCAN-D4": 7.6, "LC-ωPBE-D3(BJ)": 9.6, "CCSD(T)": 6.3, "ωB97M-V in C-PCM": 5.4}, "energy_without_thermal_terms_by_ωB97M-V_kJ_per_mol": 28.8}, "other_saddles_or_held_points": {"about": "These are the structures' own B3LYP-D4 energies, with no thermal terms, above the reactants' complex. None is on the paths above.", "list": [{"between": ["the reactants' complex", "an adduct"], "is_a_saddle": true, "energy_kJ_per_mol": 56.8, "changing_bonds_ang": ["Si–O 2.19"]}, {"between": ["the products' complex", "an adduct"], "is_a_saddle": true, "energy_kJ_per_mol": 122.7, "changing_bonds_ang": ["O–Si 2.26", "O–H 1.68", "O–H 1.03", "O–H 1.53"]}]}, "starts_in_the_search": 10784, "series": ["Si(OH)₃ bound to another Si through O, in which what changes is the group that leaves", "Si(OH)₃–OSi(NH₂)₃ with each etchant"], "structures_ang": {"the separate cluster": ["N -0.229 -0.606 -2.475", "Si -0.112 0.302 -1.038", "N 0.829 1.681 -1.358", "N -1.522 0.916 -0.222", "O 0.503 -0.795 0.056", "Si 0.556 -0.918 1.683", "O 2.072 -0.787 2.280", "O -0.428 0.244 2.290", "O 0.147 -2.424 2.173", "H -0.582 -0.177 -3.327", "H -0.462 -1.596 -2.439", "H 1.677 1.617 -1.917", "H 0.871 2.460 -0.706", "H -1.877 1.817 -0.541", "H -2.312 0.276 -0.131", "H 2.533 0.060 2.184", "H -0.942 0.701 1.571", "H -0.721 -2.770 1.918"], "the reactants' complex": ["N 2.490 -0.394 0.822", "Si 0.935 -0.391 1.532", "N 0.354 1.315 1.215", "N 0.887 -0.793 3.161", "O -0.136 -1.294 0.732", "Si -1.197 -1.721 -0.437", "O -2.367 -0.593 -0.556", "O -0.390 -1.951 -1.830", "O -1.988 -3.078 0.007", "O -2.434 1.117 1.661", "O 0.560 1.840 -1.594", "O 1.895 -0.512 -1.948", "O -2.036 1.377 -2.267", "H 3.102 -1.181 1.048", "H 3.035 0.470 0.872", "H 0.848 2.022 1.774", "H 0.453 1.592 0.210", "H 0.027 -1.060 3.635", "H 1.617 -0.509 3.811", "H -2.270 0.126 -1.251", "H -2.575 0.521 0.892", "H -1.476 -3.878 0.198", "H -0.666 1.394 1.444", "H 0.469 -1.471 -1.957", "H 2.631 -0.723 -2.543", "H -1.083 1.599 -2.120", "H 1.023 2.634 -1.904", "H 2.255 -0.539 -1.023", "H 1.115 1.072 -1.874", "H -2.099 1.112 -3.197", "H -2.981 1.897 1.483"], "saddle 1": ["N 1.286 0.062 -2.237", "Si -0.116 -0.759 -1.677", "N 0.604 -2.102 -0.643", "N -1.098 -1.384 -2.890", "O -0.953 0.112 -0.623", "Si -1.646 0.093 0.920", "O -1.629 -1.657 0.896", "O -0.618 0.105 2.272", "O -3.321 0.109 1.076", "O 2.314 1.328 0.020", "O 0.681 2.983 0.694", "O -1.583 1.906 0.950", "O 1.886 -0.767 1.619", "H 1.130 0.802 -2.924", "H 2.056 -0.523 -2.570", "H 0.980 -2.904 -1.161", "H -0.176 -2.416 -0.027", "H -2.043 -1.717 -2.710", "H -0.722 -1.739 -3.766", "H -1.948 -2.065 1.711", "H -0.468 0.986 2.646", "H -3.699 0.989 1.214", "H 1.005 -0.522 1.999", "H 2.272 0.577 0.676", "H 1.987 0.924 -0.839", "H 1.477 2.174 0.380", "H 0.936 3.364 1.550", "H -0.260 2.534 0.817", "H -2.110 2.321 0.251", "H 1.331 -1.765 0.017", "H 2.442 -1.049 2.360"], "intermediate 1": ["N 1.728 0.815 -1.451", "Si 0.765 -0.681 -1.050", "N 1.843 -1.501 0.158", "N 0.582 -1.702 -2.359", "O -0.526 -0.188 -0.337", "Si -1.746 0.468 0.755", "O -2.331 1.353 -0.565", "O -2.201 -1.139 1.071", "O -0.506 1.122 1.712", "O -0.450 2.358 -2.289", "O 2.153 1.065 1.367", "O -3.029 1.141 1.747", "O -0.151 -2.898 1.522", "H 2.126 1.226 -0.584", "H 1.051 1.520 -1.845", "H 2.238 -0.800 0.816", "H 2.620 -2.048 -0.235", "H 1.362 -2.162 -2.825", "H -0.264 -1.699 -2.926", "H -3.084 1.916 -0.335", "H -2.965 -1.219 1.660", "H -0.835 1.667 2.441", "H -0.389 -3.754 1.135", "H -1.161 2.054 -1.669", "H 2.492 0.683 -2.125", "H -0.420 3.322 -2.195", "H 1.193 1.164 1.602", "H 2.657 1.531 2.050", "H -3.043 0.847 2.669", "H 1.231 -2.150 0.721", "H -0.937 -2.313 1.363"], "saddle 2": ["N 1.392 0.853 -1.356", "Si 0.650 -0.841 -1.294", "N 1.724 -1.599 -0.016", "N 1.036 -1.660 -2.720", "O -0.824 -0.721 -0.837", "Si -1.817 0.781 1.046", "O -2.609 1.197 -0.339", "O -1.945 -0.765 1.595", "O -0.245 1.280 1.100", "O -0.897 2.181 -2.368", "O 2.098 0.202 2.140", "O -2.649 1.719 2.137", "O -0.186 -2.950 1.580", "H 1.527 1.248 -0.417", "H 0.692 1.476 -1.824", "H 2.033 -0.929 0.727", "H 2.560 -2.071 -0.380", "H 1.993 -1.826 -3.027", "H 0.379 -1.690 -3.496", "H -3.359 1.799 -0.208", "H -2.529 -0.876 2.363", "H -0.129 2.234 1.230", "H -0.656 -3.699 1.184", "H -1.528 1.852 -1.690", "H 2.283 0.923 -1.862", "H -0.963 3.147 -2.327", "H 1.247 0.633 1.904", "H 2.765 0.901 2.054", "H -2.367 1.704 3.064", "H 1.147 -2.304 0.502", "H -0.822 -2.200 1.536"], "the products' complex": ["N 0.806 1.023 1.608", "Si -0.892 1.036 1.386", "N -1.801 1.583 2.684", "N -1.047 2.148 -0.077", "O -1.517 -0.387 0.913", "Si 1.228 -1.884 -0.803", "O 1.948 -2.524 -2.121", "O 1.326 -2.898 0.461", "O 1.955 -0.440 -0.498", "O 0.884 1.589 -2.071", "O -0.363 -1.659 -1.146", "O -0.962 -0.090 -3.193", "O -0.566 -2.672 2.367", "H 1.150 0.581 2.464", "H 1.302 1.908 1.481", "H -1.473 2.321 3.303", "H -2.805 1.430 2.757", "H -1.976 2.073 -0.515", "H -0.340 1.961 -0.833", "H 2.915 -2.561 -2.171", "H 0.665 -2.829 1.203", "H 1.630 0.057 0.304", "H 1.466 2.277 -2.427", "H 1.463 0.933 -1.620", "H -0.294 0.606 -2.990", "H -1.180 -0.851 0.097", "H -0.606 -1.123 -1.959", "H -0.935 3.138 0.180", "H -0.707 -0.450 -4.056", "H -0.227 -2.407 3.237", "H -1.048 -1.889 2.034"]}, "run_times": ["search by a learned potential (OrbMol-v2) plus a model of solvation (31 atoms): 1,073 s on 32 vCPUs (AMD EPYC).", "convergence of saddles, with the descents to their ends, by B3LYP-D4 in C-PCM water, in PySCF, 4 runs (31 atoms): 509 to 989 s each on 16 vCPUs (AMD EPYC, Intel Xeon).", "relaxation of the lowest candidates by B3LYP-D4 in C-PCM water, in PySCF, 3 runs (31 atoms): 442 to 513 s each on 16 vCPUs (AMD EPYC, Intel Xeon).", "vibrations by B3LYP-D4 in C-PCM water, in PySCF, 5 runs (31 atoms): 805 to 1,150 s each on 32 vCPUs (AMD EPYC, Intel Xeon).", "def2-TZVPD single points in PySCF, in four functionals in SMD water, and in ωB97M-V also in C-PCM and a vacuum, 6 runs (31 atoms): 513 to 980 s each on 8 vCPUs (AMD EPYC, Intel Xeon).", "search by a learned potential (OrbMol-v2) plus a model of solvation, 3 runs (12 to 18 atoms): 99 to 310 s each on 16 vCPUs (AMD EPYC).", "relaxation of the lowest candidates by B3LYP-D4 in C-PCM water, in PySCF (18 atoms): 226 s on 8 vCPUs (Intel Xeon).", "vibrations by B3LYP-D4 in C-PCM water, in PySCF (18 atoms): 260 s on 16 vCPUs (Intel Xeon).", "relaxation of the lowest candidates by B3LYP-D4 in C-PCM water, in PySCF, 4 runs (3 to 13 atoms): 17 to 146 s each on 4 vCPUs (AMD EPYC).", "vibrations by B3LYP-D4 in C-PCM water, in PySCF, 4 runs (3 to 13 atoms): 7 to 191 s each on 4 vCPUs (AMD EPYC, Intel Xeon).", "search by a learned potential (OrbMol-v2) plus a model of solvation, 2 runs (3 to 9 atoms): 10 to 208 s each on 4 vCPUs (AMD EPYC).", "def2-TZVPD single points in PySCF, in four functionals in SMD water, and in ωB97M-V also in C-PCM and a vacuum, 5 runs (3 to 18 atoms): 18 to 283 s each on 4 vCPUs (AMD EPYC, Intel Xeon)."]}